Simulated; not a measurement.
{"formula": "MnAl2O4", "space_group": "Fd-3m", "property": "the elastic constants, and the bulk, shear and Young's moduli", "method": {"name": "small strains, starting from the crystal as relaxed in PBE+D3", "program": "our DFT code", "run_in": "PBE+D3", "as_run": ["Our DFT code strained the relaxed crystal, in PBE+D3."], "in_general": "The cell is strained slightly along each independent direction, its atoms are relaxed, and the elastic constants are read from the stresses, in the ground state's own method and magnetic order. The moduli are Hill's means for a dense polycrystal at 0 K. They say how a perfect crystal gives at first, and nothing of when it yields or breaks. Our DFT code, VASP or ABINIT gives the forces and stresses, and our own scripts fit the constants to them. Outside our DFT code they also relax the atoms, and they correct VASP's stress for its cutoff."}, "notes": ["Our DFT code strained the relaxed crystal, in PBE+D3."], "caution": "Some of these results are doubtful; see the notes after them.", "values": {"bulk_modulus_in_GPa": 187, "shear_modulus_in_GPa": 75, "Young's_modulus_in_GPa": 197}, "structure": {"origin_choice": 2, "cell": {"a": 8.212}, "sites": [["Mn", "8a", 0.125, 0.125, 0.125], ["Al", "16d", 0.5, 0.5, 0.5], ["O", "32e", 0.2658, 0.2658, 0.2658]], "relaxed_in": "PBE+D3", "starting_structure": "a calculated one from the Materials Project"}, "notes_on_the_results": {"notes": ["Elastic constants in GPa (atoms relaxed under strains of about 1%): C₁₁ = 262, C₁₂ = 150, C₄₄ = 90.7.", "A polycrystal, by Hill's mean: bulk modulus 187 GPa, shear modulus 74.6 GPa, Young's modulus 197 GPa, Poisson's ratio 0.32."], "on_the_method": {"caveats": ["D3's coefficients change steeply with this crystal's size, which may have given it a false cell, energy, modulus or magnetic order."]}}, "run_times": {"this_calculation": ["Our DFT code, PBE+D3 relaxation in a fixed cell for the elastic constants, 2 runs (14 atoms, 5×5×5 k-mesh, spin-polarised, 3 steps): 13 to 18 s each on 16 vCPUs (AMD EPYC).", "Our DFT code, PBE+D3 relaxation in a fixed cell for the elastic constants (14 atoms, 5×5×5 k-mesh, spin-polarised, 3 steps): 8 s on 4 vCPUs (AMD EPYC).", "Together these used 8.8 vCPU-minutes."]}}